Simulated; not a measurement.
{"title": "The residual resistivity of NiSi (MnP type) with Ti on sites of Ni, 6.2 for each 100 of all its sites, which is 12% of its Ni sites", "composition, at.%": {"Ni": 43.8, "Si": 50.0, "Ti": 6.2}, "the perfect crystal": "NiSi (MnP type), Pnma (62)", "series": ["The residual resistivity of NiSi (MnP type) with Ti on sites of Ni", "The residual resistivity of NiSi (MnP type) with defects, about 6 for each 100 of all the crystal's sites", "The residual resistivity of silicides with Ti on sites of the other element, about 6 for each 100 of all the crystal's sites"], "method": "The Kubo–Greenwood formula, summed by our own script on the levels and velocities of plane-wave PAW DFT in VASP 6.6.1, in r²SCAN, PBEsol and LDA, all on structures that PBEsol relaxed at 400 eV on 2×2×2 k-points. Each method has one self-consistent run on each cell, on 8 other inequivalent k-points, at 400 eV, with a Gaussian smearing of 0.1 eV and the PBE PAW datasets Si, Ti_pv and Ni. These cells have no spin, since PBEsol, begun with parallel moments, had kept none over 0.15 μB by the end of its relaxation, though its iterations can lose weak ones. A periodic cell conducts perfectly by itself, so each one's conductivity, as a mean over directions, was summed with an added scattering rate η of 0.1 to 0.5 eV (a Lorentzian's half width), and fitted to 1/(ρ + aη) + cη. The result is the cells' mean ρ, and the extrapolation is our own. The atoms are at rest, so it leaves out phonons, as well as grain boundaries, surfaces, spin–orbit coupling and localisation beyond the cell.", "structures found by": "Three supercells of different shapes each had 96 Ni and 96 Si sites. In each, 12 random Ni atoms were replaced by Ti. Each cell was shaken and relaxed on the learned potential PET-MAD, and PBEsol then relaxed its atoms and its cell. The disorder is frozen in, and wasn't annealed. We didn't calculate whether the crystal would hold so much, or would hold it in this form, so a real film may instead have other defects, clusters or a second phase.", "our tests": "We compared about 680 of our results with about 3 defects for each 100 sites, in PBEsol, with the dilute limit by another method and program, which they needn't match exactly. In hosts with ample carriers, about 530 defects with no spin gave a median of 0.99 times that limit, with four fifths between 0.78 and 1.22 times, and all between 0.3 and 2.5. Another 70 weak scatterers, whose limit is under 5 µΩ·cm, gave 0.8 to 2.3 times, and 34 that were run with spin 0.2 to 1.9. In semimetals and other hosts with few carriers, 46 gave 0.1 to 3.3 times. That leaves out the cases that we call unresolved and ten whose guests lay in another place, and no larger amount was compared. The functionals share these errors, so their spread is no bound on them.", "lab check": "This method narrowly passed its lab check on crystals. r²SCAN (or PBEsol, for three with moments) was off by a factor of 1.32 on average, where our limit for passing is 1.35, against the measured residual resistivities of 21 crystals with 2 to 26% of vacancies or solutes. It gave 0.6 to 1.3 times the measured value, but 3.5 times for one nitride whose perfect crystal is unstable. It put in the right order all ten pairs that differ only in amount, and whose measured values differ by over 20%. None had interstitials or exchanged atoms, and none was of NiAl, TiN, Ru, Mo, Rh or Ir.", "doubts": ["Some of these results are doubtful; see the notes after them."], "results": {"r²SCAN": {"the residual resistivity, in µΩ·cm": 174, "the same from each cell alone, µΩ·cm": [177, 179, 166], "the same from η of 0.2 to 0.6 eV, µΩ·cm": 174, "the same for the perfect crystal, which should give zero, µΩ·cm": 0.9, "states at the Fermi level, per eV and atom": 0.36, "the perfect crystal's states there": 0.26}, "PBEsol": {"the residual resistivity, in µΩ·cm": 170, "the same from each cell alone, µΩ·cm": [173, 174, 163], "the same from η of 0.2 to 0.6 eV, µΩ·cm": 170, "the same for the perfect crystal, which should give zero, µΩ·cm": 1.0, "states at the Fermi level, per eV and atom": 0.4, "the perfect crystal's states there": 0.27}, "LDA": {"the residual resistivity, in µΩ·cm": 169, "the same from each cell alone, µΩ·cm": [172, 173, 162], "the same from η of 0.2 to 0.6 eV, µΩ·cm": 169, "the same for the perfect crystal, which should give zero, µΩ·cm": 0.9, "states at the Fermi level, per eV and atom": 0.4, "the perfect crystal's states there": 0.27}}, "the methods' range, as % of their mean": 3, "the resistivity over the number of defects for each 100 of all the sites, µΩ·cm": {"r²SCAN": 28, "PBEsol": 27, "LDA": 27}, "each element's rough share of the states at the Fermi level within the atoms' spheres, in r²SCAN, %": {"Ni": 62, "Si": 16, "Ti": 22}, "the relaxed cells, in PBEsol": {"density, g/cm³": 5.76, "the perfect crystal's density, g/cm³": 6.09, "swelling over the perfect crystal with as many sites, % by volume (unsure by 0.5 points or more)": 4.1, "the largest principal strain of any cell against the perfect crystal, at equal volumes, % (unsure by up to 2 points)": 4.4, "rms move of the atoms from their sites, Å": 0.18, "shortest and typical distance from an atom of the first element to the nearest of the second, Å": {"Ti–Ti": [2.52, 3.36], "Ti–Ni": [2.53, 2.62], "Ti–Si": [2.38, 2.45], "Ni–Ni": [2.46, 2.64], "Ni–Si": [2.21, 2.28], "Si–Si": [2.38, 2.58]}}, "the first cell": {"vectors, Å": [[-0.051, 6.59, -11.42], [-10.508, -6.548, -5.732], [-10.486, 6.578, 5.657]], "atoms, Å": [["Si", -14.8, 0.8, -5.25], ["Si", -14.05, 2.43, -2.36], ["Si", -11.37, 2.41, -0.56], ["Si", -12.13, 0.82, -3.31], ["Si", -14.93, 0.59, 0.41], ["Si", -14.18, 9.04, -8.09], ["Si", -11.55, 9.06, -6.2], ["Si", -12.19, 7.45, -9.01], ["Si", -14.68, 4.11, -11.02], ["Si", -13.97, 5.81, -8.2], ["Si", -11.46, 5.77, -6.22], ["Si", -12.15, 4.14, -9.15], ["Si", -14.73, 4.12, -5.17], ["Si", -14.06, 5.85, -2.49], ["Si", -11.27, 5.59, -0.6], ["Si", -12.31, 3.95, -3.38], ["Si", -14.96, 4.25, 0.2], ["Si", -3.63, -0.99, -2.56], ["Si", -11.35, 12.18, -6.16], ["Si", -12.21, 3.83, 2.52], ["Si", -14.79, 7.44, -5.29], ["Si", -3.71, 2.53, -8.08], ["Si", -0.97, 2.73, -5.97], ["Si", -12.42, 7.63, -3.32], ["Si", -9.64, -2.26, -5.41], ["Si", -8.76, -0.78, -2.4], ["Si", -6.29, 5.8, -11.92], ["Si", -6.95, -2.5, -3.22], ["Si", -9.56, 0.85, -11.05], ["Si", -8.86, 2.51, -8.15], ["Si", -6.27, 2.63, -6.27], ["Si", -6.95, 0.9, -9.01], ["Si", -9.5, 0.89, -5.25], ["Si", -8.74, 2.51, -2.58], ["Si", -5.95, 2.3, -0.58], ["Si", -6.91, 0.85, -3.44], ["Si", -9.48, 0.86, 0.34], ["Si", -8.81, 9.04, -8.16], ["Si", -6.24, 9.0, -6.26], ["Si", -7.07, 7.25, -8.96], ["Si", -9.59, 4.12, -11.01], ["Si", -8.94, 5.77, -8.17], ["Si", -6.28, 5.83, -6.17], ["Si", -6.95, 4.18, -9.09], ["Si", -9.57, 4.21, -5.33], ["Si", -8.73, 5.81, -2.36], ["Si", -6.14, 5.99, -0.48], ["Si", -7.0, 4.24, -3.34], ["Si", -9.64, 4.17, 0.52], ["Si", -8.8, 5.75, 3.23], ["Si", -16.61, 5.52, -11.8], ["Si", -7.06, 4.26, 2.28], ["Si", -9.64, 7.38, -5.36], ["Si", -8.92, 9.02, -2.57], ["Si", -16.66, 2.37, -5.95], ["Si", -6.92, 7.54, -3.3], ["Si", -9.73, 7.52, 0.39], ["Si", -19.33, 2.47, -2.37], ["Si", -16.42, 2.53, -0.66], ["Si", -17.37, 0.77, -3.31], ["Si", -9.55, 10.61, -5.3], ["Si", -19.38, 5.72, -8.21], ["Si", -16.66, 5.82, -6.04], ["Si", -17.6, 4.03, -9.11], ["Si", -4.62, 0.95, -5.22], ["Si", -3.68, 2.58, -2.51], ["Si", -11.3, -3.95, -6.24], ["Si", -2.48, 0.76, -3.85], ["Si", -4.2, 0.81, 0.34], ["Si", -13.96, 2.53, -13.83], ["Si", -11.42, 2.48, -11.97], ["Si", -12.18, 0.84, -14.84], ["Si", -4.42, 4.2, -10.97], ["Si", -3.58, 5.81, -8.2], ["Si", -11.47, -0.77, -11.9], ["Si", -1.73, 4.08, -8.97], ["Si", -4.41, 4.32, -5.36], ["Si", -14.17, -0.7, -8.15], ["Si", -11.47, -0.72, -6.15], ["Si", -12.33, -2.1, -9.08], ["Si", -14.76, -2.45, -5.41], ["Si", -14.04, -0.92, -2.5], ["Si", -11.41, 5.85, -11.95], ["Si", -12.11, -2.39, -3.35], ["Si", -14.85, 0.91, -11.11], ["Si", -13.94, 2.43, -8.27], ["Si", -11.44, 2.47, -6.2], ["Si", -12.15, 0.85, -9.02], ["Si", -9.74, 0.73, -16.44], ["Si", -8.84, 2.44, -13.83], ["Si", -6.25, 2.41, -11.92], ["Si", -17.39, 7.4, -9.08], ["Si", -9.69, -2.56, -10.67], ["Si", -8.76, -0.75, -8.14], ["Si", -6.29, -0.81, -6.24], ["Si", -17.44, 4.14, -3.47], ["Ti", -13.34, 2.42, 0.85], ["Ti", -15.71, 4.06, -7.51], ["Ti", -10.72, 5.84, -3.73], ["Ti", -10.89, 5.92, 1.93], ["Ti", -13.0, 7.4, -0.84], ["Ti", -5.37, 2.47, 1.84], ["Ti", -7.67, 4.04, -0.89], ["Ti", -18.18, 0.75, -0.91], ["Ti", -18.35, 4.06, -6.66], ["Ti", -0.59, 2.29, -3.38], ["Ti", -2.37, 0.79, -1.31], ["Ti", -7.96, -4.03, -4.82], ["Ni", -15.65, 0.67, -1.81], ["Ni", -13.17, 2.34, -4.68], ["Ni", -10.53, 2.56, -4.02], ["Ni", -13.1, 0.7, -1.17], ["Ni", -15.71, 7.28, -7.52], ["Ni", -10.5, 2.44, 1.72], ["Ni", -13.1, 7.41, -6.8], ["Ni", -13.11, 5.87, -10.39], ["Ni", -10.55, 5.8, -9.73], ["Ni", -13.07, 4.1, -6.9], ["Ni", -15.7, 4.22, -1.98], ["Ni", -13.16, 5.79, -4.65], ["Ni", -13.07, 4.21, -1.25], ["Ni", -5.3, 4.11, -13.18], ["Ni", -13.16, 5.28, 0.96], ["Ni", -13.16, 10.8, -6.79], ["Ni", -5.28, 0.88, -7.44], ["Ni", -13.28, 9.21, -4.73], ["Ni", -10.65, 8.95, -4.02], ["Ni", -10.44, 4.16, -13.22], ["Ni", -7.93, -0.9, -4.64], ["Ni", -5.41, -0.86, -4.0], ["Ni", -7.87, 4.11, -12.48], ["Ni", -10.44, 0.82, -7.51], ["Ni", -7.93, 2.5, -10.37], ["Ni", -5.34, 2.51, -9.67], ["Ni", -7.84, 0.91, -6.81], ["Ni", -10.35, 0.87, -1.89], ["Ni", -7.92, 2.57, -4.74], ["Ni", -5.41, 2.69, -4.02], ["Ni", -7.75, 0.95, -1.18], ["Ni", -10.5, 7.47, -7.55], ["Ni", -7.86, 2.37, 1.11], ["Ni", -7.93, 7.36, -6.83], ["Ni", -10.51, 4.1, -7.57], ["Ni", -8.0, 5.75, -10.41], ["Ni", -5.34, 5.91, -9.7], ["Ni", -7.91, 4.2, -6.86], ["Ni", -10.37, 3.97, -1.85], ["Ni", -7.96, 5.89, -4.63], ["Ni", -5.37, 5.89, -3.96], ["Ni", -10.45, 10.55, -7.51], ["Ni", -8.01, 5.95, 1.0], ["Ni", -15.76, -0.93, -4.0], ["Ni", -7.84, 10.72, -6.86], ["Ni", -10.59, 7.58, -1.77], ["Ni", -7.96, 8.97, -4.79], ["Ni", -15.76, 2.54, -9.77], ["Ni", -7.9, 7.52, -1.08], ["Ni", -20.76, 0.76, -1.56], ["Ni", -18.47, 2.35, -4.57], ["Ni", -15.75, 2.43, -3.85], ["Ni", -10.51, 10.71, -1.78], ["Ni", -18.45, 5.75, -10.36], ["Ni", -15.81, 5.56, -9.63], ["Ni", -5.17, 0.68, -1.93], ["Ni", -2.89, 2.81, -4.69], ["Ni", -5.23, 7.36, -7.52], ["Ni", -13.08, -4.05, -4.67], ["Ni", -10.52, -3.99, -3.99], ["Ni", -13.06, 0.85, -12.59], ["Ni", -5.29, 4.28, -7.57], ["Ni", -2.67, 5.69, -10.36], ["Ni", -10.63, -0.94, -15.3], ["Ni", -2.65, 4.18, -6.83], ["Ni", -5.22, 4.21, -1.83], ["Ni", -13.24, -0.6, -10.45], ["Ni", -10.53, -0.7, -9.67], ["Ni", -13.08, -2.45, -6.89], ["Ni", -15.72, 4.07, -13.25], ["Ni", -13.14, -0.77, -4.68], ["Ni", -10.49, -0.73, -3.94], ["Ni", -13.0, 4.17, -12.51], ["Ni", -15.66, 1.05, -7.54], ["Ni", -13.11, 2.41, -10.44], ["Ni", -10.53, 2.46, -9.72], ["Ni", -13.06, 0.86, -6.82], ["Ni", -10.5, 0.83, -13.28], ["Ni", -15.78, 2.48, 1.65], ["Ni", -7.86, 0.73, -12.51], ["Ni", -10.51, -2.19, -7.57], ["Ni", -7.97, -0.71, -10.3], ["Ni", -15.77, 5.87, -3.92], ["Ni", -7.82, -2.44, -6.9]]}, "notes_on_the_results": {"doubts": ["A cell changed its shape by 4%, which a film's surroundings might not allow."]}, "run_times": ["relaxations with the learned potential PET-MAD, and not DFT, 4 runs (192 atoms): 26 to 51 s each on 4 vCPUs (AMD EPYC, Intel Xeon).", "PBEsol test for moments, in VASP, 4 runs (192 atoms): 892 to 2,259 s each on 32 vCPUs (AMD EPYC).", "PBEsol relaxation, in VASP, 4 runs (192 atoms): 1,299 to 3,251 s each on 32 vCPUs (AMD EPYC, Intel Xeon).", "r²SCAN single point with optical matrix elements, in VASP, 6 runs (192 atoms): 1,381 to 3,234 s each on 32 vCPUs (AMD EPYC, Intel Xeon).", "PBEsol single point with optical matrix elements, in VASP, 6 runs (192 atoms): 1,241 to 2,919 s each on 32 vCPUs (AMD EPYC, Intel Xeon).", "LDA single point with optical matrix elements, in VASP, 6 runs (192 atoms): 884 to 2,371 s each on 32 vCPUs (AMD EPYC, Intel Xeon)."]}